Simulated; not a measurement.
{"series": "A free film of Hf0.5Zr0.5O2 with faces that come from the fluorite cube's {100}, 5 layers of cations thick, at its crystal's own lattice, bare", "what_changes": "the phase and its face", "about": "These values are gathered from the members' own records, and the series may have further members that aren't given here. A pair of members is compared in the methods that have both. The methods disagree on it if two put it in opposite orders, each by more than any stated margin, and it's otherwise too close to tell if one is within that margin. Signs are counted likewise. A percentage is null where the mean size is within the margin. Agreement between methods doesn't show that they're right.", "quantities": [{"quantity": "the mean surface energy of its two faces, in J/m²", "methods_and_checks": ["Single points, in VASP unless another code is named, on r²SCAN+rVV10 structures that the learned potential PET-MAD searched, at 0 K with static nuclei. One-shot HSE06 is HSE06's energy and levels on r²SCAN+rVV10's orbitals, without self-consistency. r²SCAN+rVV10's bare surface energies, as means over Wulff shapes, against 17 measured on oxides, nearly all by calorimetry on powders: 28% off on average (our mark is 25%), and 7 are too large in size; the changes between them are 79% off (mark 50%), and 37 of 49 go the right way. This missed our marks. The measurements disagree too: monoclinic ZrO2 has 3.45 J/m² by its heat of solution (Radha et al., 2009), and 1.93 by that of adsorbing water (Drazin and Castro, 2015). r²SCAN+rVV10's shifts of the outer atoms, against 18 from diffraction on TiO2, Al2O3, MgO and ZnO: 64% off on average (our mark is 40%), and 12 are too large in size; 16 of 18 have the right sign. This missed our marks. A search with twice the effort, from another seed, found a lower form, by over 0.02 J/m², in 0 of 40 bare films that keep their phase. The largest gain was 0.00 J/m², or 0% of their mean surface energy. The records give the forms so found, but a film with no such start may have missed as much."], "members": [{"member": "antipolar orthorhombic (Pbca), (001)", "note": "A film that we count as having left this phase is 0.18 J/m² lower in r²SCAN+rVV10. Any faces with which it leaves its phase are passed over, so its faces needn't be those that it has at other thicknesses. It was cut through a plane of cations, which left at least one face grooved or stepped, with its outer plane only partly filled. Its layers here are equal groups of cations in order of their heights as cut, and one may span two planes.", "r²SCAN+rVV10": 2.086, "r²SCAN": 1.813, "PBEsol": 1.667, "LDA": 1.914, "one-shot HSE06": 1.662}, {"member": "antipolar orthorhombic (Pbca), (010)", "note": "A film that we count as having left this phase is 0.17 J/m² lower in r²SCAN+rVV10. Any faces with which it leaves its phase are passed over, so its faces needn't be those that it has at other thicknesses.", "r²SCAN+rVV10": 2.084, "r²SCAN": 1.82, "PBEsol": 1.694, "LDA": 1.929, "one-shot HSE06": 1.655}, {"member": "antipolar orthorhombic (Pbca), (100)", "note": "A film that we count as having left this phase is 0.46 J/m² lower in r²SCAN+rVV10. Any faces with which it leaves its phase are passed over, so its faces needn't be those that it has at other thicknesses. Its cut leaves two unlike faces.", "r²SCAN+rVV10": 2.318, "r²SCAN": 2.061, "PBEsol": 1.925, "LDA": 2.183, "one-shot HSE06": 1.926, "HSE06": 1.92, "PBEsol in Quantum ESPRESSO": 1.927}, {"member": "monoclinic (P2₁/c), (001)", "r²SCAN+rVV10": 1.915, "r²SCAN": 1.662, "PBEsol": 1.614, "LDA": 1.902, "one-shot HSE06": 1.538, "HSE06": 1.536}, {"member": "monoclinic (P2₁/c), (010)", "note": "It narrowly fails our marks itself, but is counted as keeping its phase, since it has a thicker film's faces.", "r²SCAN+rVV10": 1.692, "r²SCAN": 1.474, "PBEsol": 1.402, "LDA": 1.646, "one-shot HSE06": 1.369, "HSE06": 1.368}, {"member": "monoclinic (P2₁/c), (100)", "note": "Its cut leaves two unlike faces.", "r²SCAN+rVV10": 2.285, "r²SCAN": 2.052, "PBEsol": 1.921, "LDA": 2.175, "one-shot HSE06": 1.935, "HSE06": 1.931}, {"member": "non-polar orthorhombic (Pbcn), (001)", "r²SCAN+rVV10": 1.945, "r²SCAN": 1.727, "PBEsol": 1.608, "LDA": 1.815, "one-shot HSE06": 1.595, "HSE06": 1.592}, {"member": "non-polar orthorhombic (Pbcn), (010)", "r²SCAN+rVV10": 1.595, "r²SCAN": 1.391, "PBEsol": 1.299, "LDA": 1.508, "one-shot HSE06": 1.302, "HSE06": 1.301}, {"member": "non-polar orthorhombic (Pbcn), (100)", "note": "A film that we count as having left this phase is 0.48 J/m² lower in r²SCAN+rVV10. Any faces with which it leaves its phase are passed over, so its faces needn't be those that it has at other thicknesses.", "r²SCAN+rVV10": 2.257, "r²SCAN": 2.035, "PBEsol": 1.858, "LDA": 2.058, "one-shot HSE06": 1.887, "HSE06": 1.881, "PBEsol in Quantum ESPRESSO": 1.856}, {"member": "polar orthorhombic (Pca2₁), (001)", "note": "It has left its phase, as it was cut."}, {"member": "polar orthorhombic (Pca2₁), (010)", "note": "A film that we count as having left this phase is 0.43 J/m² lower in r²SCAN+rVV10. It narrowly fails our marks itself, but is counted as keeping its phase, since it has a thicker film's faces. Any faces with which it leaves its phase are passed over, so its faces needn't be those that it has at other thicknesses. Its cut leaves two unlike faces.", "r²SCAN+rVV10": 2.244, "r²SCAN": 1.977, "PBEsol": 1.868, "LDA": 2.152, "one-shot HSE06": 1.843, "HSE06": 1.839}, {"member": "polar orthorhombic (Pca2₁), (100)", "r²SCAN+rVV10": 1.857, "r²SCAN": 1.586, "PBEsol": 1.531, "LDA": 1.812, "one-shot HSE06": 1.437, "HSE06": 1.434}, {"member": "tetragonal (P4₂/nmc), (001)", "note": "A film that we count as having left this phase is 0.07 J/m² lower in r²SCAN+rVV10.", "r²SCAN+rVV10": 1.693, "r²SCAN": 1.419, "PBEsol": 1.387, "LDA": 1.695, "one-shot HSE06": 1.291, "HSE06": 1.292}, {"member": "tetragonal (P4₂/nmc), (110)", "note": "It has left its phase, as it was cut."}], "agreement": {"margin": 0.02, "all methods": {"on_each_member's_sign": {"agree": 12, "disagree": 0}, "on_each_pair's_order": {"agree": 57, "disagree": 3, "too_close_to_tell": 6}}, "r²SCAN against r²SCAN+rVV10": {"on_each_member's_sign": {"agree": 12, "disagree": 0}, "on_each_pair's_order": {"agree": 61, "disagree": 0, "too_close_to_tell": 5}, "mean_difference": -0.246, "mean_absolute_difference_as_percent_of_the_mean_size": 12.3, "mean_absolute_difference_in_changes_between_members_as_percent_of_their_mean_size": 9.9}, "PBEsol against r²SCAN+rVV10": {"on_each_member's_sign": {"agree": 12, "disagree": 0}, "on_each_pair's_order": {"agree": 61, "disagree": 0, "too_close_to_tell": 5}, "mean_difference": -0.35, "mean_absolute_difference_as_percent_of_the_mean_size": 17.5, "mean_absolute_difference_in_changes_between_members_as_percent_of_their_mean_size": 18.1}, "LDA against r²SCAN+rVV10": {"on_each_member's_sign": {"agree": 12, "disagree": 0}, "on_each_pair's_order": {"agree": 59, "disagree": 1, "too_close_to_tell": 6}, "mean_difference": -0.0985, "mean_absolute_difference_as_percent_of_the_mean_size": 4.9, "mean_absolute_difference_in_changes_between_members_as_percent_of_their_mean_size": 25.2}, "one-shot HSE06 against r²SCAN+rVV10": {"on_each_member's_sign": {"agree": 12, "disagree": 0}, "on_each_pair's_order": {"agree": 61, "disagree": 0, "too_close_to_tell": 5}, "mean_difference": -0.378, "mean_absolute_difference_as_percent_of_the_mean_size": 18.9, "mean_absolute_difference_in_changes_between_members_as_percent_of_their_mean_size": 16.5}, "HSE06 against r²SCAN+rVV10": {"on_each_member's_sign": {"agree": 10, "disagree": 0}, "on_each_pair's_order": {"agree": 41, "disagree": 0, "too_close_to_tell": 4}, "mean_difference": -0.371, "mean_absolute_difference_as_percent_of_the_mean_size": 18.7, "mean_absolute_difference_in_changes_between_members_as_percent_of_their_mean_size": 14.3}, "PBEsol in Quantum ESPRESSO against r²SCAN+rVV10": {"on_each_member's_sign": {"agree": 2, "disagree": 0}, "on_each_pair's_order": {"agree": 1, "disagree": 0}, "mean_difference": -0.396, "mean_absolute_difference_as_percent_of_the_mean_size": 17.3, "mean_absolute_difference_in_changes_between_members_as_percent_of_their_mean_size": 16.4}}}, {"quantity": "the film's energy over the compound's usual crystal, in meV per cation", "methods_and_checks": ["Single points, in VASP unless another code is named, on r²SCAN+rVV10 structures that the learned potential PET-MAD searched, at 0 K with static nuclei. One-shot HSE06 is HSE06's energy and levels on r²SCAN+rVV10's orbitals, without self-consistency. r²SCAN+rVV10's bare surface energies, as means over Wulff shapes, against 17 measured on oxides, nearly all by calorimetry on powders: 28% off on average (our mark is 25%), and 7 are too large in size; the changes between them are 79% off (mark 50%), and 37 of 49 go the right way. This missed our marks. The measurements disagree too: monoclinic ZrO2 has 3.45 J/m² by its heat of solution (Radha et al., 2009), and 1.93 by that of adsorbing water (Drazin and Castro, 2015). r²SCAN+rVV10's shifts of the outer atoms, against 18 from diffraction on TiO2, Al2O3, MgO and ZnO: 64% off on average (our mark is 40%), and 12 are too large in size; 16 of 18 have the right sign. This missed our marks. A search with twice the effort, from another seed, found a lower form, by over 0.02 J/m², in 0 of 40 bare films that keep their phase. The largest gain was 0.00 J/m², or 0% of their mean surface energy. The records give the forms so found, but a film with no such start may have missed as much."], "members": [{"member": "antipolar orthorhombic (Pbca), (001)", "note": "A film that we count as having left this phase is 0.18 J/m² lower in r²SCAN+rVV10. Any faces with which it leaves its phase are passed over, so its faces needn't be those that it has at other thicknesses. It was cut through a plane of cations, which left at least one face grooved or stepped, with its outer plane only partly filled. Its layers here are equal groups of cations in order of their heights as cut, and one may span two planes.", "r²SCAN+rVV10": 705.6, "r²SCAN": 635.4, "PBEsol": 587.5, "LDA": 654.6, "one-shot HSE06": 599.8}, {"member": "antipolar orthorhombic (Pbca), (010)", "note": "A film that we count as having left this phase is 0.17 J/m² lower in r²SCAN+rVV10. Any faces with which it leaves its phase are passed over, so its faces needn't be those that it has at other thicknesses.", "r²SCAN+rVV10": 681.8, "r²SCAN": 617.4, "PBEsol": 577.4, "LDA": 637.9, "one-shot HSE06": 579.0}, {"member": "antipolar orthorhombic (Pbca), (100)", "note": "A film that we count as having left this phase is 0.46 J/m² lower in r²SCAN+rVV10. Any faces with which it leaves its phase are passed over, so its faces needn't be those that it has at other thicknesses. Its cut leaves two unlike faces.", "r²SCAN+rVV10": 789.1, "r²SCAN": 723.3, "PBEsol": 678.1, "LDA": 749.7, "one-shot HSE06": 692.4, "HSE06": 691.1}, {"member": "monoclinic (P2₁/c), (001)", "r²SCAN+rVV10": 636.4, "r²SCAN": 552.4, "PBEsol": 536.2, "LDA": 632.1, "one-shot HSE06": 510.8, "HSE06": 510.1}, {"member": "monoclinic (P2₁/c), (010)", "note": "It narrowly fails our marks itself, but is counted as keeping its phase, since it has a thicker film's faces.", "r²SCAN+rVV10": 561.1, "r²SCAN": 488.8, "PBEsol": 465.0, "LDA": 545.7, "one-shot HSE06": 453.8, "HSE06": 453.7}, {"member": "monoclinic (P2₁/c), (100)", "note": "Its cut leaves two unlike faces.", "r²SCAN+rVV10": 782.8, "r²SCAN": 702.9, "PBEsol": 658.1, "LDA": 745.2, "one-shot HSE06": 663.0, "HSE06": 661.5}, {"member": "non-polar orthorhombic (Pbcn), (001)", "r²SCAN+rVV10": 816.2, "r²SCAN": 715.0, "PBEsol": 712.3, "LDA": 832.8, "one-shot HSE06": 643.7, "HSE06": 644.5}, {"member": "non-polar orthorhombic (Pbcn), (010)", "r²SCAN+rVV10": 645.1, "r²SCAN": 555.2, "PBEsol": 564.2, "LDA": 679.7, "one-shot HSE06": 501.2, "HSE06": 502.7}, {"member": "non-polar orthorhombic (Pbcn), (100)", "note": "A film that we count as having left this phase is 0.48 J/m² lower in r²SCAN+rVV10. Any faces with which it leaves its phase are passed over, so its faces needn't be those that it has at other thicknesses.", "r²SCAN+rVV10": 967.5, "r²SCAN": 860.9, "PBEsol": 834.3, "LDA": 956.4, "one-shot HSE06": 780.7, "HSE06": 780.4}, {"member": "polar orthorhombic (Pca2₁), (001)", "note": "It has left its phase, as it was cut.", "r²SCAN+rVV10": 667.4, "r²SCAN": 582.8, "PBEsol": 569.2, "LDA": 669.7, "one-shot HSE06": 538.9, "HSE06": 538.1}, {"member": "polar orthorhombic (Pca2₁), (010)", "note": "A film that we count as having left this phase is 0.43 J/m² lower in r²SCAN+rVV10. It narrowly fails our marks itself, but is counted as keeping its phase, since it has a thicker film's faces. Any faces with which it leaves its phase are passed over, so its faces needn't be those that it has at other thicknesses. Its cut leaves two unlike faces.", "r²SCAN+rVV10": 782.7, "r²SCAN": 710.2, "PBEsol": 674.6, "LDA": 756.7, "one-shot HSE06": 677.1, "HSE06": 676.4}, {"member": "polar orthorhombic (Pca2₁), (100)", "r²SCAN+rVV10": 630.0, "r²SCAN": 559.5, "PBEsol": 542.6, "LDA": 620.0, "one-shot HSE06": 523.4, "HSE06": 523.0}, {"member": "tetragonal (P4₂/nmc), (001)", "note": "A film that we count as having left this phase is 0.07 J/m² lower in r²SCAN+rVV10.", "r²SCAN+rVV10": 636.4, "r²SCAN": 567.9, "PBEsol": 550.4, "LDA": 626.8, "one-shot HSE06": 538.5, "HSE06": 537.6}, {"member": "tetragonal (P4₂/nmc), (110)", "note": "It has left its phase, as it was cut.", "r²SCAN+rVV10": 624.1, "r²SCAN": 543.0, "PBEsol": 525.1, "LDA": 613.4, "one-shot HSE06": 499.9, "HSE06": 499.2}], "agreement": {"margin": 3.0, "all methods": {"on_each_member's_sign": {"agree": 14, "disagree": 0}, "on_each_pair's_order": {"agree": 74, "disagree": 14, "too_close_to_tell": 3}}, "r²SCAN against r²SCAN+rVV10": {"on_each_member's_sign": {"agree": 14, "disagree": 0}, "on_each_pair's_order": {"agree": 84, "disagree": 4, "too_close_to_tell": 3}, "mean_difference": -79.4, "mean_absolute_difference_as_percent_of_the_mean_size": 11.2, "mean_absolute_difference_in_changes_between_members_as_percent_of_their_mean_size": 12.4}, "PBEsol against r²SCAN+rVV10": {"on_each_member's_sign": {"agree": 14, "disagree": 0}, "on_each_pair's_order": {"agree": 88, "disagree": 1, "too_close_to_tell": 2}, "mean_difference": -104.0, "mean_absolute_difference_as_percent_of_the_mean_size": 14.6, "mean_absolute_difference_in_changes_between_members_as_percent_of_their_mean_size": 14.4}, "LDA against r²SCAN+rVV10": {"on_each_member's_sign": {"agree": 14, "disagree": 0}, "on_each_pair's_order": {"agree": 83, "disagree": 6, "too_close_to_tell": 2}, "mean_difference": -14.7, "mean_absolute_difference_as_percent_of_the_mean_size": 3.1, "mean_absolute_difference_in_changes_between_members_as_percent_of_their_mean_size": 23.1}, "one-shot HSE06 against r²SCAN+rVV10": {"on_each_member's_sign": {"agree": 14, "disagree": 0}, "on_each_pair's_order": {"agree": 80, "disagree": 7, "too_close_to_tell": 4}, "mean_difference": -123.0, "mean_absolute_difference_as_percent_of_the_mean_size": 17.4, "mean_absolute_difference_in_changes_between_members_as_percent_of_their_mean_size": 24.9}, "HSE06 against r²SCAN+rVV10": {"on_each_member's_sign": {"agree": 12, "disagree": 0}, "on_each_pair's_order": {"agree": 56, "disagree": 7, "too_close_to_tell": 3}, "mean_difference": -127.0, "mean_absolute_difference_as_percent_of_the_mean_size": 17.8, "mean_absolute_difference_in_changes_between_members_as_percent_of_their_mean_size": 24.2}}}, {"quantity": "the film's gap, in eV", "methods_and_checks": ["Single points, in VASP unless another code is named, on r²SCAN+rVV10 structures that the learned potential PET-MAD searched, at 0 K with static nuclei. One-shot HSE06 is HSE06's energy and levels on r²SCAN+rVV10's orbitals, without self-consistency. The crystals' ionisation energies in HSE06, one-shot or self-consistent, against 9 from photoemission on oxides and GaN: 7% off on average (our mark is 10%), and 3 are too large in size; the changes between them are 71% off (mark 50%), and 24 of 27 go the right way. This missed our marks. A search with twice the effort, from another seed, found a lower form, by over 0.02 J/m², in 0 of 40 bare films that keep their phase. The largest gain was 0.00 J/m², or 0% of their mean surface energy. The records give the forms so found, but a film with no such start may have missed as much. One-shot gaps are wider than self-consistent ones by 10% in TiO2, 32% in CeO2, and within 5% of them in our other compounds that had both."], "members": [{"member": "antipolar orthorhombic (Pbca), (001)", "note": "A film that we count as having left this phase is 0.18 J/m² lower in r²SCAN+rVV10. Any faces with which it leaves its phase are passed over, so its faces needn't be those that it has at other thicknesses. It was cut through a plane of cations, which left at least one face grooved or stepped, with its outer plane only partly filled. Its layers here are equal groups of cations in order of their heights as cut, and one may span two planes.", "r²SCAN+rVV10": 3.85, "one-shot HSE06": 5.02}, {"member": "antipolar orthorhombic (Pbca), (010)", "note": "A film that we count as having left this phase is 0.17 J/m² lower in r²SCAN+rVV10. Any faces with which it leaves its phase are passed over, so its faces needn't be those that it has at other thicknesses.", "r²SCAN+rVV10": 3.53, "one-shot HSE06": 4.75}, {"member": "antipolar orthorhombic (Pbca), (100)", "note": "A film that we count as having left this phase is 0.46 J/m² lower in r²SCAN+rVV10. Any faces with which it leaves its phase are passed over, so its faces needn't be those that it has at other thicknesses. Its cut leaves two unlike faces.", "r²SCAN+rVV10": 3.96, "one-shot HSE06": 5.13, "HSE06": 5.03}, {"member": "monoclinic (P2₁/c), (001)", "r²SCAN+rVV10": 3.92, "one-shot HSE06": 5.13, "HSE06": 5.01}, {"member": "monoclinic (P2₁/c), (010)", "note": "It narrowly fails our marks itself, but is counted as keeping its phase, since it has a thicker film's faces.", "r²SCAN+rVV10": 3.71, "one-shot HSE06": 4.88, "HSE06": 4.79}, {"member": "monoclinic (P2₁/c), (100)", "note": "Its cut leaves two unlike faces.", "r²SCAN+rVV10": 4.02, "one-shot HSE06": 5.22, "HSE06": 5.1}, {"member": "non-polar orthorhombic (Pbcn), (001)", "r²SCAN+rVV10": 4.04, "one-shot HSE06": 5.17, "HSE06": 5.07}, {"member": "non-polar orthorhombic (Pbcn), (010)", "r²SCAN+rVV10": 4.23, "one-shot HSE06": 5.45, "HSE06": 5.34}, {"member": "non-polar orthorhombic (Pbcn), (100)", "note": "A film that we count as having left this phase is 0.48 J/m² lower in r²SCAN+rVV10. Any faces with which it leaves its phase are passed over, so its faces needn't be those that it has at other thicknesses.", "r²SCAN+rVV10": 4.54, "one-shot HSE06": 5.63, "HSE06": 5.55}, {"member": "polar orthorhombic (Pca2₁), (001)", "note": "It has left its phase, as it was cut.", "r²SCAN+rVV10": 4.09, "one-shot HSE06": 5.31, "HSE06": 5.18}, {"member": "polar orthorhombic (Pca2₁), (010)", "note": "A film that we count as having left this phase is 0.43 J/m² lower in r²SCAN+rVV10. It narrowly fails our marks itself, but is counted as keeping its phase, since it has a thicker film's faces. Any faces with which it leaves its phase are passed over, so its faces needn't be those that it has at other thicknesses. Its cut leaves two unlike faces.", "r²SCAN+rVV10": 3.96, "one-shot HSE06": 5.18, "HSE06": 5.05}, {"member": "polar orthorhombic (Pca2₁), (100)", "r²SCAN+rVV10": 3.96, "one-shot HSE06": 5.2, "HSE06": 5.09}, {"member": "tetragonal (P4₂/nmc), (001)", "note": "A film that we count as having left this phase is 0.07 J/m² lower in r²SCAN+rVV10.", "r²SCAN+rVV10": 4.07, "one-shot HSE06": 5.31, "HSE06": 5.19}, {"member": "tetragonal (P4₂/nmc), (110)", "note": "It has left its phase, as it was cut.", "r²SCAN+rVV10": 4.05, "one-shot HSE06": 5.26, "HSE06": 5.15}], "agreement": {"margin": 0.05, "all methods": {"on_each_member's_sign": {"agree": 14, "disagree": 0}, "on_each_pair's_order": {"agree": 70, "disagree": 0, "too_close_to_tell": 21}}, "one-shot HSE06 against r²SCAN+rVV10": {"on_each_member's_sign": {"agree": 14, "disagree": 0}, "on_each_pair's_order": {"agree": 70, "disagree": 0, "too_close_to_tell": 21}, "mean_difference": 1.19, "mean_absolute_difference_as_percent_of_the_mean_size": 29.9, "mean_absolute_difference_in_changes_between_members_as_percent_of_their_mean_size": 18.7}, "HSE06 against r²SCAN+rVV10": {"on_each_member's_sign": {"agree": 12, "disagree": 0}, "on_each_pair's_order": {"agree": 46, "disagree": 0, "too_close_to_tell": 20}, "mean_difference": 1.08, "mean_absolute_difference_as_percent_of_the_mean_size": 26.8, "mean_absolute_difference_in_changes_between_members_as_percent_of_their_mean_size": 18.6}}}, {"quantity": "the crystal's ionisation energy through the film's faces, as their mean, in eV", "methods_and_checks": ["Single points, in VASP unless another code is named, on r²SCAN+rVV10 structures that the learned potential PET-MAD searched, at 0 K with static nuclei. One-shot HSE06 is HSE06's energy and levels on r²SCAN+rVV10's orbitals, without self-consistency. The crystals' ionisation energies in HSE06, one-shot or self-consistent, against 9 from photoemission on oxides and GaN: 7% off on average (our mark is 10%), and 3 are too large in size; the changes between them are 71% off (mark 50%), and 24 of 27 go the right way. This missed our marks. A search with twice the effort, from another seed, found a lower form, by over 0.02 J/m², in 0 of 40 bare films that keep their phase. The largest gain was 0.00 J/m², or 0% of their mean surface energy. The records give the forms so found, but a film with no such start may have missed as much. One-shot gaps are wider than self-consistent ones by 10% in TiO2, 32% in CeO2, and within 5% of them in our other compounds that had both."], "members": [{"member": "antipolar orthorhombic (Pbca), (001)", "note": "A film that we count as having left this phase is 0.18 J/m² lower in r²SCAN+rVV10. Any faces with which it leaves its phase are passed over, so its faces needn't be those that it has at other thicknesses. It was cut through a plane of cations, which left at least one face grooved or stepped, with its outer plane only partly filled. Its layers here are equal groups of cations in order of their heights as cut, and one may span two planes.", "r²SCAN+rVV10": 7.75, "one-shot HSE06": 8.5}, {"member": "antipolar orthorhombic (Pbca), (010)", "note": "A film that we count as having left this phase is 0.17 J/m² lower in r²SCAN+rVV10. Any faces with which it leaves its phase are passed over, so its faces needn't be those that it has at other thicknesses.", "r²SCAN+rVV10": 8.65, "one-shot HSE06": 9.41}, {"member": "antipolar orthorhombic (Pbca), (100)", "note": "A film that we count as having left this phase is 0.46 J/m² lower in r²SCAN+rVV10. Any faces with which it leaves its phase are passed over, so its faces needn't be those that it has at other thicknesses. Its cut leaves two unlike faces.", "r²SCAN+rVV10": 7.96, "one-shot HSE06": 8.72, "HSE06": 8.72}, {"member": "monoclinic (P2₁/c), (001)", "r²SCAN+rVV10": 7.69, "one-shot HSE06": 8.43, "HSE06": 8.41}, {"member": "monoclinic (P2₁/c), (010)", "note": "It narrowly fails our marks itself, but is counted as keeping its phase, since it has a thicker film's faces.", "r²SCAN+rVV10": 8.14, "one-shot HSE06": 8.87, "HSE06": 8.88}, {"member": "monoclinic (P2₁/c), (100)", "note": "Its cut leaves two unlike faces.", "r²SCAN+rVV10": 7.72, "one-shot HSE06": 8.45, "HSE06": 8.45}, {"member": "non-polar orthorhombic (Pbcn), (001)", "r²SCAN+rVV10": 7.48, "one-shot HSE06": 8.23, "HSE06": 8.22}, {"member": "non-polar orthorhombic (Pbcn), (010)", "r²SCAN+rVV10": 7.85, "one-shot HSE06": 8.61, "HSE06": 8.6}, {"member": "non-polar orthorhombic (Pbcn), (100)", "note": "A film that we count as having left this phase is 0.48 J/m² lower in r²SCAN+rVV10. Any faces with which it leaves its phase are passed over, so its faces needn't be those that it has at other thicknesses.", "r²SCAN+rVV10": 7.94, "one-shot HSE06": 8.69, "HSE06": 8.69}, {"member": "polar orthorhombic (Pca2₁), (001)", "note": "It has left its phase, as it was cut."}, {"member": "polar orthorhombic (Pca2₁), (010)", "note": "A film that we count as having left this phase is 0.43 J/m² lower in r²SCAN+rVV10. It narrowly fails our marks itself, but is counted as keeping its phase, since it has a thicker film's faces. Any faces with which it leaves its phase are passed over, so its faces needn't be those that it has at other thicknesses. Its cut leaves two unlike faces.", "r²SCAN+rVV10": 7.7, "one-shot HSE06": 8.46, "HSE06": 8.46}, {"member": "polar orthorhombic (Pca2₁), (100)", "r²SCAN+rVV10": 7.88, "one-shot HSE06": 8.63, "HSE06": 8.63}, {"member": "tetragonal (P4₂/nmc), (001)", "note": "A film that we count as having left this phase is 0.07 J/m² lower in r²SCAN+rVV10.", "r²SCAN+rVV10": 8.19, "one-shot HSE06": 8.9, "HSE06": 8.92}, {"member": "tetragonal (P4₂/nmc), (110)", "note": "It has left its phase, as it was cut."}], "agreement": {"margin": 0.05, "all methods": {"on_each_member's_sign": {"agree": 12, "disagree": 0}, "on_each_pair's_order": {"agree": 58, "disagree": 0, "too_close_to_tell": 8}}, "one-shot HSE06 against r²SCAN+rVV10": {"on_each_member's_sign": {"agree": 12, "disagree": 0}, "on_each_pair's_order": {"agree": 58, "disagree": 0, "too_close_to_tell": 8}, "mean_difference": 0.746, "mean_absolute_difference_as_percent_of_the_mean_size": 9.4, "mean_absolute_difference_in_changes_between_members_as_percent_of_their_mean_size": 5.1}, "HSE06 against r²SCAN+rVV10": {"on_each_member's_sign": {"agree": 10, "disagree": 0}, "on_each_pair's_order": {"agree": 39, "disagree": 0, "too_close_to_tell": 6}, "mean_difference": 0.743, "mean_absolute_difference_as_percent_of_the_mean_size": 9.5, "mean_absolute_difference_in_changes_between_members_as_percent_of_their_mean_size": 6.2}}}, {"quantity": "the mean surface stress, in N/m", "methods_and_checks": ["Single points, in VASP unless another code is named, on r²SCAN+rVV10 structures that the learned potential PET-MAD searched, at 0 K with static nuclei. One-shot HSE06 is HSE06's energy and levels on r²SCAN+rVV10's orbitals, without self-consistency. It hasn't been checked against measurements. A search with twice the effort, from another seed, found a lower form, by over 0.02 J/m², in 0 of 40 bare films that keep their phase. The largest gain was 0.00 J/m², or 0% of their mean surface energy. The records give the forms so found, but a film with no such start may have missed as much."], "members": [{"member": "antipolar orthorhombic (Pbca), (001)", "note": "A film that we count as having left this phase is 0.18 J/m² lower in r²SCAN+rVV10. Any faces with which it leaves its phase are passed over, so its faces needn't be those that it has at other thicknesses. It was cut through a plane of cations, which left at least one face grooved or stepped, with its outer plane only partly filled. Its layers here are equal groups of cations in order of their heights as cut, and one may span two planes.", "r²SCAN+rVV10": 0.14}, {"member": "antipolar orthorhombic (Pbca), (010)", "note": "A film that we count as having left this phase is 0.17 J/m² lower in r²SCAN+rVV10. Any faces with which it leaves its phase are passed over, so its faces needn't be those that it has at other thicknesses.", "r²SCAN+rVV10": -2.03}, {"member": "antipolar orthorhombic (Pbca), (100)", "note": "A film that we count as having left this phase is 0.46 J/m² lower in r²SCAN+rVV10. Any faces with which it leaves its phase are passed over, so its faces needn't be those that it has at other thicknesses. Its cut leaves two unlike faces.", "r²SCAN+rVV10": 1.09}, {"member": "monoclinic (P2₁/c), (001)", "r²SCAN+rVV10": 3.58}, {"member": "monoclinic (P2₁/c), (010)", "note": "It narrowly fails our marks itself, but is counted as keeping its phase, since it has a thicker film's faces.", "r²SCAN+rVV10": 2.6}, {"member": "monoclinic (P2₁/c), (100)", "note": "Its cut leaves two unlike faces.", "r²SCAN+rVV10": 1.71}, {"member": "non-polar orthorhombic (Pbcn), (001)", "r²SCAN+rVV10": -0.14}, {"member": "non-polar orthorhombic (Pbcn), (010)", "r²SCAN+rVV10": 2.22}, {"member": "non-polar orthorhombic (Pbcn), (100)", "note": "A film that we count as having left this phase is 0.48 J/m² lower in r²SCAN+rVV10. Any faces with which it leaves its phase are passed over, so its faces needn't be those that it has at other thicknesses.", "r²SCAN+rVV10": -2.15}, {"member": "polar orthorhombic (Pca2₁), (001)", "note": "It has left its phase, as it was cut."}, {"member": "polar orthorhombic (Pca2₁), (010)", "note": "A film that we count as having left this phase is 0.43 J/m² lower in r²SCAN+rVV10. It narrowly fails our marks itself, but is counted as keeping its phase, since it has a thicker film's faces. Any faces with which it leaves its phase are passed over, so its faces needn't be those that it has at other thicknesses. Its cut leaves two unlike faces.", "r²SCAN+rVV10": 2.06}, {"member": "polar orthorhombic (Pca2₁), (100)", "r²SCAN+rVV10": 0.98}, {"member": "tetragonal (P4₂/nmc), (001)", "note": "A film that we count as having left this phase is 0.07 J/m² lower in r²SCAN+rVV10.", "r²SCAN+rVV10": 2.08}, {"member": "tetragonal (P4₂/nmc), (110)", "note": "It has left its phase, as it was cut."}]}, {"quantity": "the vacuum's level beside the polarisation's negative face, over that beside its positive one, in eV", "methods_and_checks": ["Single points, in VASP unless another code is named, on r²SCAN+rVV10 structures that the learned potential PET-MAD searched, at 0 K with static nuclei. One-shot HSE06 is HSE06's energy and levels on r²SCAN+rVV10's orbitals, without self-consistency. It hasn't been checked against measurements. A search with twice the effort, from another seed, found a lower form, by over 0.02 J/m², in 0 of 40 bare films that keep their phase. The largest gain was 0.00 J/m², or 0% of their mean surface energy. The records give the forms so found, but a film with no such start may have missed as much."], "members": [{"member": "polar orthorhombic (Pca2₁), (001)", "note": "It has left its phase, as it was cut.", "r²SCAN+rVV10": -0.05, "r²SCAN": -0.05, "PBEsol": -0.05, "LDA": -0.04}, {"member": "polar orthorhombic (Pca2₁), (100)", "r²SCAN+rVV10": 0.13, "r²SCAN": 0.13, "PBEsol": 0.12, "LDA": 0.11}], "agreement": {"margin": 0.05, "all methods": {"on_each_member's_sign": {"agree": 1, "disagree": 0, "too_close_to_tell": 1}, "on_each_pair's_order": {"agree": 1, "disagree": 0}}, "r²SCAN against r²SCAN+rVV10": {"on_each_member's_sign": {"agree": 1, "disagree": 0, "too_close_to_tell": 1}, "on_each_pair's_order": {"agree": 1, "disagree": 0}, "mean_difference": 0.0, "mean_absolute_difference_as_percent_of_the_mean_size": 0.0, "mean_absolute_difference_in_changes_between_members_as_percent_of_their_mean_size": 0.0}, "PBEsol against r²SCAN+rVV10": {"on_each_member's_sign": {"agree": 1, "disagree": 0, "too_close_to_tell": 1}, "on_each_pair's_order": {"agree": 1, "disagree": 0}, "mean_difference": -0.005, "mean_absolute_difference_as_percent_of_the_mean_size": 5.6, "mean_absolute_difference_in_changes_between_members_as_percent_of_their_mean_size": 5.6}, "LDA against r²SCAN+rVV10": {"on_each_member's_sign": {"agree": 1, "disagree": 0, "too_close_to_tell": 1}, "on_each_pair's_order": {"agree": 1, "disagree": 0}, "mean_difference": -0.005, "mean_absolute_difference_as_percent_of_the_mean_size": 16.7, "mean_absolute_difference_in_changes_between_members_as_percent_of_their_mean_size": 16.7}}}, {"quantity": "the polar shift in the film's middle, as a percentage of the crystal's", "methods_and_checks": ["Single points, in VASP unless another code is named, on r²SCAN+rVV10 structures that the learned potential PET-MAD searched, at 0 K with static nuclei. One-shot HSE06 is HSE06's energy and levels on r²SCAN+rVV10's orbitals, without self-consistency. It hasn't been checked against measurements. A search with twice the effort, from another seed, found a lower form, by over 0.02 J/m², in 0 of 40 bare films that keep their phase. The largest gain was 0.00 J/m², or 0% of their mean surface energy. The records give the forms so found, but a film with no such start may have missed as much."], "members": [{"member": "polar orthorhombic (Pca2₁), (001)", "note": "It has left its phase, as it was cut."}, {"member": "polar orthorhombic (Pca2₁), (010)", "note": "A film that we count as having left this phase is 0.43 J/m² lower in r²SCAN+rVV10. It narrowly fails our marks itself, but is counted as keeping its phase, since it has a thicker film's faces. Any faces with which it leaves its phase are passed over, so its faces needn't be those that it has at other thicknesses. Its cut leaves two unlike faces.", "r²SCAN+rVV10": 76.0}, {"member": "polar orthorhombic (Pca2₁), (100)", "r²SCAN+rVV10": 75.0}]}]}